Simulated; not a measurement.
{"formula": "SrAuScSe3", "space_group": "Cmcm", "property": "orbital make-up of the electronic states", "method": {"name": "r²SCAN, with Löwdin's projections of the states", "program": "our DFT code", "known_error": "In our tests on 61 crystals, our DFT code and VASP agreed within 0.05 eV on a centre and 1 point on a share nine times in ten, but another choice of orbitals often changes a share by 10 to 60% of itself, and typically moves a centre by 0.1 eV, or by 0.3 for an early metal's d and 0.7 for a metal's p."}, "notes": ["Our DFT code projects the states on free atoms' orbitals, made orthogonal by Löwdin's method, and our own script averages over energy, so counts and shares are approximate.", "A shell's centre is the mean energy of the middle 80% of its filled states, over all its element's atoms, and its marks are the means around their 10% and 90% points. Its count includes its share of the bonds, so a formally empty shell has one too.", "Energies are from the valence-band top, and states are counted down to −12 eV, or −17 for Sc 3d and Se 4p. A shell may have gaps between its marks, so its centre is a mean and needn't be a level. Weight in a distant band can pull a mark far out, and the centre too.", "The shares of the highest filled and the lowest empty state are means over any states that are degenerate with them. Those within 0.3 eV can differ, since a flatter band nearby can outweigh that state.", "The rest of the states lies in shells that aren't named, such as most elements' outer s, or in no orbital, as between the atoms. Most metals' empty p shells aren't projected on, so their neighbours' counts and shares take in part of that weight.", "The empty d shell of Sr is projected on for the shares, and not for the counts.", "The d shells of Sr and Sc are wide enough to take in part of the neighbours' states, so their weight in the filled states can be too high.", "These states are calculated without spin–orbit coupling, which would split Au 5d and Se 4p.", "The remaining notes are on the crystal's structure and ground state.", "The gap in r²SCAN is typically 20 to 30% too narrow, by our tests."], "structure": {"cell": {"a": 4.047, "b": 13.608, "c": 10.474}, "sites": [["Sr", "4c", 0, 0.2427, 0.25], ["Au", "4c", 0, 0.5415, 0.25], ["Sc", "4a", 0, 0, 0], ["Se", "4c", 0, 0.9155, 0.25], ["Se", "8f", 0, 0.3633, 0.5421]], "relaxed_in": "r²SCAN", "starting_structure": "a calculated one from the Open Quantum Materials Database"}, "values": {"filled_shells": {"Au 5d": {"electrons_per_atom": 9.6, "centre_eV": -4.17, "lower_mark_eV": -5.3, "upper_mark_eV": -1.5}, "Sc 3d": {"electrons_per_atom": 1.6, "centre_eV": null, "lower_mark_eV": null, "upper_mark_eV": -1.1}, "Se 4p": {"electrons_per_atom": 4.9, "centre_eV": -2.9, "lower_mark_eV": -5.2, "upper_mark_eV": -0.9}}, "shares_within_0.3_eV_of_the_valence_band_top_percent": {"Se 4p": 74, "Au 5d": 18, "Sr 4d": 4, "Sc 3d": 2, "the rest": 2}, "shares_within_0.3_eV_of_the_conduction_band_bottom_percent": {"Sc 3d": 79, "Sr 4d": 7, "Se 4p": 6, "Au 5d": 1, "the rest": 6}, "shares_of_the_highest_filled_state_percent": {"Se 4p": 80, "Au 5d": 16, "Sr 4d": 4, "the rest": 1}, "shares_of_the_lowest_empty_state_percent": {"Sc 3d": 69, "Sr 4d": 13, "Se 4p": 4, "Au 5d": 4, "the rest": 10}}, "ground_state": {"method": "r²SCAN", "program": "our DFT code", "energy_above_hull_meV_per_atom": 109, "magnetic_order": "none"}, "notes_on_the_results": {"notes": ["Part of Sc 3d lies far down, among the s bands, which pull its lower mark down to −8.3 eV, and can pull its centre too, which comes out at −2.78 eV, so neither is given as a value."]}, "run_times": {"this_property": ["Our DFT code, r²SCAN single point with density of states, 2 runs (12 atoms, 147 k-points, 1,176-point k-mesh for the density of states): 60 to 64 s each on 16 vCPUs (Intel Xeon).", "Of these, the runs added for the analysis of the shells (methods run: r²SCAN) used 17 vCPU-minutes.", "Of these, the runs added for the analysis of the band edges (methods run: r²SCAN) used 16 vCPU-minutes.", "A calculation may also rest on runs that weren't added for it."]}}